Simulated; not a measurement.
{"formula": "Pd6Ag5Sn", "space_group": "P2/m", "property": "plasma frequency and Fermi velocity", "method": {"name": "r²SCAN", "program": "The DFT code and BoltzTraP2 26.3.1", "known_error": "In our tests on 28 metals, its plasma frequencies missed the measured ones by 13% in the median and were mostly too high, most of all in the magnets Fe and FeSn, at 1.7 and 2.6 times the measured."}, "notes": ["BoltzTraP2 interpolated the bands from 12639 irreducible k-points. The sums over the Fermi surface are at 300 K, without spin–orbit coupling. The plasma frequency is Drude's, unscreened. All electrons are taken to have one mean free path λ, which isn't calculated. Correlations that make electrons heavier are left out."], "structure": {"cell": {"a": 4.664, "b": 6.061, "c": 7.016, "beta": 100.26}, "sites": [["Pd", "2i", 0, 0.2577, 0], ["Pd", "4o", 0.35, 0.2529, 0.6753], ["Ag", "1d", 0.5, 0, 0], ["Ag", "2m", 0.1558, 0, 0.3372], ["Ag", "2n", 0.1572, 0.5, 0.3442], ["Sn", "1e", 0.5, 0.5, 0]], "relaxed_in": "r²SCAN", "starting_structure": "a calculated one from the Alexandria database"}, "values": {"plasma_frequency_eV": 5.01, "rms_fermi_velocity_1e5_m_per_s": 8.14, "resistivity_times_mean_free_path_1e-16_ohm_m2": 16.5, "lowest_plasma_frequency_eV": 4.61, "highest_plasma_frequency_eV": 5.7, "resistivity_times_mean_free_path_along_best_axis_1e-16_ohm_m2": 13.1, "resistivity_times_mean_free_path_along_worst_axis_1e-16_ohm_m2": 19.0}, "ground_state": {"method": "r²SCAN", "program": "dft", "energy_above_hull_meV_per_atom": 19, "magnetic_order": "none"}, "notes_on_the_results": {"notes": ["The plasma frequency is 5.70 eV at 21° from the normal to the bc plane, 4.65 at 9° from [10−1] and 4.61 along b, with a root mean square of 5.01. On their own k-mesh, these sums have 0.24 states per eV and atom at the Fermi level.", "The resistivity times λ is 13.1 × 10⁻¹⁶ Ω m² at 22° from the normal to the bc plane and 19.0 across that direction, with a harmonic mean of 16.5."]}, "run_times": {"this_property": ["r²SCAN single point with band energies, 35 runs (12 atoms, 250 k-points): from 21 s (bands at 115 k-points) to 40 s (bands at 790 k-points) on 16 vCPUs (AMD EPYC), summing to 19 min.", "BoltzTraP2, band interpolation and Boltzmann transport, 4 runs (12 atoms, 6 bands): from 9 s (115 irreducible k-points) to 42 s (2,214 irreducible k-points) on 4 vCPUs (AMD EPYC), summing to 74 s.", "BoltzTraP2, band interpolation and Boltzmann transport, 2 runs (12 atoms, 6 bands): 3.0 min (6,138 irreducible k-points) and 14 min (12,639 irreducible k-points) on 32 vCPUs (AMD EPYC).", "Together these used 14 vCPU-hours."]}}